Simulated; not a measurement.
{"material": "amorphous SiO₂/largely crystalline HfO₂ with an oxide layer of 50% Ba and 50% Ca", "family": "dipole layers between amorphous silica and largely crystalline hafnia", "design": {"dopant": "Ca", "codopant": "Ba", "share": 50}, "added_cations_1e14_per_cm2": {"Ba": 3.63, "Ca": 3.63}, "method": "Learned potentials made this structure. NEP89 quenched the two films, and PET-MAD relaxed them, and then, with every mass set to 25 u, melted the middle of the stack at 5000 K, held it at 3200 K for 4.5 ps, cooled it to 1400 K in 9 ps and then to 100 K, and relaxed it. r²SCAN at 500 eV (PAW, Γ point, dipole correction) then relaxed it for up to 12 steps, towards 0.12 eV/Å. Atoms tagged 0 stayed where the potentials put them, and those tagged 2 moved as one body. The undoped stacks' and crystalline oxides' values were calculated beforehand in the DFT code, with the same PAW files. A threshold shift is the vacuum step of a blank, which is the same stack with a layer of HfO₂, less this stack's.", "check_against_measurements": "This method missed its check: for six elements, differences between mean shifts were 0.32 V off, where 0.25 was allowed and predicting no change gives 0.44. That supports a large change's direction, and not its size. The other quantities are unchecked. No measured shift was compared for Ba. No measured shift was compared for Ca.", "limits": "There is no silicon channel, gate metal or fixed charge, and the layer was put at the interface by hand. The potentials have no explicit long-range electrostatics. PET-MAD's energies favour large dipoles more than r²SCAN's do, so it probably exaggerates differences between layers. The slab's free faces can set its gap. The melt's height is fixed by an assumed volume for each oxide, which the added thickness mostly repeats.", "note": "This is one small glass. Its step scatters from glass to glass by 0.6 to 1.2 V, depending on the layer, so only the mean of many is a prediction. A state's shares are as the DFT code divides it among the atoms, and another division would give other shares.", "zero_of_the_shifts": "The blank only adds HfO₂ to HfO₂, which should shift nothing, yet its vacuum step lies 0.26 ± 0.05 V from that of the stack with no layer, for an unknown cause. So the zero of these shifts is unsure by about that much, and those from the blank were mostly more negative than the measured ones.", "threshold_shift_of_all_cells_V": {"mean": -1.093, "standard_error": 0.077, "cells": 128, "mean_from_the_stack_with_no_layer": -0.828}, "r2SCAN": {"vacuum_step_hafnia_less_silica_eV": -2.118, "slab_gap_eV": 3.442, "highest_filled_state_shares": {"Si": 0.05, "O": 0.93, "Hf": 0.0, "Ca": 0.02, "Ba": 0.0}, "lowest_empty_state_shares": {"Si": 0.0, "O": 0.42, "Hf": 0.58, "Ca": 0.0, "Ba": 0.0}, "threshold_shift_V": 0.638, "largest_force_left_eV_per_angstrom": 0.322, "dopants": {"Ba": {"effective_coordination_number": 6.05, "oxygen_bond_angstrom": 2.775, "share_of_its_oxygens_on_Si": 0.47, "share_of_its_oxygens_on_Hf": 0.53}, "Ca": {"effective_coordination_number": 5.04, "oxygen_bond_angstrom": 2.348, "share_of_its_oxygens_on_Si": 0.6, "share_of_its_oxygens_on_Hf": 0.45}}, "Si_O_Si_bridges": 44, "oxygens_on_one_Si": 9, "O_O_bonds": 0}, "structure_from_the_learned_potentials": {"cell_angstrom": [10.5, 10.5, 29.0], "elements": "Si O Si O O O O O O Si O O Si O O O Si O O O Si O O O Si O O O O O Si O Si Si Si Si Si Si O O O O O Si Si O O O Si O O Si O Si Si O O Si O Si O O O O Si O O O O O Si O O Hf O O O O O O O O Hf Hf O Hf O O Hf O O O O O O O O O Hf Hf Hf Hf Hf Hf Hf O Hf O O O O O Hf Hf Hf Hf O O O Hf O O O Hf O O O Hf O O O O O Hf Hf O O O O Hf O Hf O O Ca O O Ca Ba Ba Ca O O O O O O Ca Ba Ba", "tags": "0010100110000100011111110000010100001110001101101101011001100100011011102112212211121121212121122212121112211112112122112222112222121221121212211111111111111111", "positions_angstrom": [[4.132, 8.754, 5.867], [2.688, 8.373, 5.166], [8.402, 10.0, 13.318], [7.721, 10.191, 6.228], [6.559, 6.841, 11.93], [3.812, 10.216, 6.475], [1.936, 1.716, 5.986], [3.912, 3.086, 10.024], [2.445, 0.456, 13.15], [5.612, 3.394, 6.579], [0.353, 2.418, 8.076], [10.269, 0.332, 6.582], [8.254, 7.881, 8.403], [9.401, 2.966, 10.204], [8.756, 3.938, 7.838], [3.432, 5.638, 8.286], [9.342, 2.672, 8.669], [1.614, 2.083, 10.548], [10.242, 3.622, 12.83], [6.288, 2.483, 10.896], [3.47, 8.063, 11.303], [5.741, 4.996, 10.184], [6.553, 2.899, 13.652], [1.389, 6.337, 9.945], [0.407, 1.832, 6.537], [3.043, 1.366, 8.255], [9.001, 9.326, 8.386], [4.945, 4.82, 6.156], [0.233, 7.231, 5.487], [1.921, 8.182, 11.813], [9.237, 6.753, 5.925], [3.393, 8.038, 9.673], [8.638, 3.799, 6.211], [2.546, 6.866, 8.91], [3.883, 5.871, 6.73], [1.753, 7.31, 6.013], [0.816, 7.114, 11.33], [5.534, 4.175, 14.104], [3.656, 0.514, 10.662], [9.83, 2.774, 5.71], [2.514, 5.866, 5.835], [5.71, 3.415, 8.183], [8.739, 5.896, 12.319], [9.993, 5.185, 13.132], [7.04, 8.724, 6.009], [4.004, 6.58, 11.608], [9.942, 10.323, 13.483], [8.46, 1.379, 8.191], [5.471, 3.444, 9.8], [7.628, 0.77, 12.582], [4.424, 7.41, 6.755], [8.27, 7.288, 11.493], [5.634, 8.903, 5.205], [5.416, 5.788, 11.543], [6.388, 1.814, 12.397], [9.16, 6.843, 7.548], [8.917, 5.226, 5.498], [2.992, 1.742, 9.837], [9.943, 5.507, 14.692], [3.354, 1.25, 6.687], [6.888, 8.104, 7.531], [9.901, 7.771, 11.143], [7.098, 3.296, 5.914], [4.581, 2.198, 6.175], [8.854, 0.055, 7.341], [5.021, 1.064, 12.835], [5.078, 4.68, 12.656], [1.863, 7.658, 7.632], [0.828, 5.861, 12.361], [7.868, 7.371, 9.881], [3.745, 0.221, 12.267], [8.114, 7.74, 5.263], [9.14, 1.55, 23.78], [7.711, 9.322, 16.806], [8.009, 4.847, 20.193], [6.331, 1.548, 23.83], [9.141, 5.052, 23.778], [5.286, 8.519, 19.918], [1.401, 3.299, 22.019], [3.896, 8.548, 23.781], [0.224, 8.877, 19.411], [3.706, 9.427, 16.062], [1.923, 10.345, 19.481], [10.435, 10.297, 23.407], [5.21, 4.539, 19.673], [3.392, 3.392, 19.527], [3.891, 1.555, 23.776], [6.557, 3.294, 17.387], [7.769, 1.549, 22.308], [5.114, 1.995, 19.508], [3.932, 6.798, 21.822], [8.711, 7.894, 17.666], [9.147, 8.55, 23.781], [3.511, 3.634, 17.63], [3.879, 6.874, 18.134], [3.888, 5.052, 23.782], [6.33, 5.048, 23.832], [3.926, 3.306, 21.822], [4.651, 8.687, 17.529], [5.185, 6.799, 23.407], [1.432, 7.067, 19.11], [2.52, 5.05, 22.306], [6.802, 3.174, 19.285], [8.335, 6.876, 19.344], [4.784, 6.569, 19.877], [6.651, 3.299, 22.018], [10.438, 6.799, 23.403], [2.542, 8.45, 20.188], [4.312, 3.794, 15.051], [7.525, 1.236, 20.139], [9.061, 0.272, 17.627], [9.177, 3.298, 21.824], [10.036, 3.954, 19.922], [0.138, 1.84, 17.765], [7.768, 5.049, 22.307], [5.544, 0.012, 19.897], [9.18, 10.298, 21.823], [1.082, 5.05, 23.829], [1.396, 7.173, 17.238], [9.201, 10.201, 19.616], [1.081, 1.548, 23.834], [6.338, 8.55, 23.833], [6.655, 10.298, 22.015], [5.181, 3.299, 23.405], [3.856, 10.274, 18.717], [1.53, 0.409, 17.589], [6.656, 6.8, 22.021], [5.188, 10.297, 23.406], [1.404, 10.3, 22.019], [3.931, 10.296, 21.824], [8.985, 3.05, 18.571], [9.181, 6.8, 21.821], [0.299, 2.647, 16.034], [2.524, 8.55, 22.307], [2.517, 1.55, 22.308], [2.616, 1.59, 20.264], [2.651, 5.32, 20.126], [1.407, 6.801, 22.013], [7.951, 8.644, 20.231], [10.431, 3.298, 23.407], [0.111, 1.045, 19.813], [7.773, 8.549, 22.308], [1.088, 8.548, 23.83], [6.174, 8.042, 16.342], [0.707, 4.061, 10.6], [10.253, 5.879, 19.367], [4.276, 9.138, 12.184], [5.286, 5.102, 17.028], [1.334, 9.351, 15.343], [1.743, 4.783, 15.948], [6.7, 7.438, 14.193], [6.284, 10.145, 17.968], [8.019, 8.6, 12.543], [7.775, 9.67, 14.816], [6.434, 5.274, 14.894], [6.528, 6.492, 18.75], [1.104, 3.364, 18.837], [0.465, 1.46, 12.378], [4.369, 1.544, 16.437], [8.47, 3.465, 15.48]]}, "structure_after_r2SCAN": {"cell_angstrom": [10.5, 10.5, 29.0], "elements": "Si O Si O O O O O O Si O O Si O O O Si O O O Si O O O Si O O O O O Si O Si Si Si Si Si Si O O O O O Si Si O O O Si O O Si O Si Si O O Si O Si O O O O Si O O O O O Si O O Hf O O O O O O O O Hf Hf O Hf O O Hf O O O O O O O O O Hf Hf Hf Hf Hf Hf Hf O Hf O O O O O Hf Hf Hf Hf O O O Hf O O O Hf O O O Hf O O O O O Hf Hf O O O O Hf O Hf O O Ca O O Ca Ba Ba Ca O O O O O O Ca Ba Ba", "tags": "0010100110000100011111110000010100001110001101101101011001100100011011102112212211121121212121122212121112211112112122112222112222121221121212211111111111111111", "positions_angstrom": [[4.132, 8.754, 5.867], [2.688, 8.373, 5.166], [8.623, 10.02, 13.073], [7.721, 10.191, 6.228], [6.77, 6.688, 11.905], [3.812, 10.216, 6.475], [1.936, 1.716, 5.986], [3.955, 3.089, 10.042], [2.987, 0.432, 13.296], [5.612, 3.394, 6.579], [0.353, 2.418, 8.076], [10.269, 0.332, 6.582], [8.254, 7.881, 8.403], [9.416, 3.017, 10.19], [8.756, 3.938, 7.838], [3.432, 5.638, 8.286], [9.342, 2.672, 8.669], [1.721, 1.986, 10.679], [10.719, 3.798, 12.74], [6.449, 2.492, 10.66], [3.671, 8.104, 11.205], [5.772, 5.081, 9.984], [6.928, 2.944, 13.284], [1.485, 6.377, 10.055], [0.407, 1.832, 6.537], [3.043, 1.366, 8.255], [9.001, 9.326, 8.386], [4.945, 4.82, 6.156], [0.233, 7.231, 5.487], [2.144, 8.37, 11.734], [9.237, 6.753, 5.925], [3.523, 7.994, 9.6], [8.638, 3.799, 6.211], [2.546, 6.866, 8.91], [3.883, 5.871, 6.73], [1.753, 7.31, 6.013], [0.976, 7.283, 11.386], [5.765, 4.089, 13.725], [3.837, 0.507, 10.62], [9.83, 2.774, 5.71], [2.514, 5.866, 5.835], [5.71, 3.415, 8.183], [9.068, 5.876, 12.194], [10.304, 5.322, 13.128], [7.04, 8.724, 6.009], [4.216, 6.664, 11.672], [10.185, 10.175, 13.338], [8.46, 1.379, 8.191], [5.498, 3.488, 9.756], [8.033, 0.802, 12.198], [4.424, 7.41, 6.755], [8.439, 7.264, 11.474], [5.634, 8.903, 5.205], [5.563, 5.768, 11.411], [6.767, 1.812, 12.1], [9.16, 6.843, 7.548], [8.917, 5.226, 5.498], [3.058, 1.727, 9.85], [10.161, 5.454, 14.711], [3.354, 1.25, 6.687], [6.888, 8.104, 7.531], [10.053, 7.89, 11.125], [7.098, 3.296, 5.914], [4.581, 2.198, 6.175], [8.854, 0.055, 7.341], [5.47, 0.985, 12.665], [5.143, 4.494, 12.306], [1.863, 7.658, 7.632], [1.113, 6.256, 12.643], [7.987, 7.342, 9.885], [4.122, 0.223, 12.186], [8.114, 7.74, 5.263], [9.718, 1.2, 23.193], [8.215, 9.08, 16.262], [8.605, 4.477, 19.602], [6.909, 1.198, 23.243], [9.719, 4.703, 23.19], [5.873, 8.217, 19.346], [1.979, 2.949, 21.431], [4.475, 8.199, 23.194], [0.821, 8.552, 18.848], [4.357, 8.71, 15.314], [2.47, 10.015, 18.854], [11.014, 9.947, 22.819], [5.779, 4.212, 19.119], [3.993, 3.017, 18.978], [4.47, 1.205, 23.189], [7.01, 2.999, 16.862], [8.347, 1.2, 21.72], [5.68, 1.665, 19.013], [4.51, 6.448, 21.234], [9.33, 7.676, 17.132], [9.725, 8.201, 23.193], [4.031, 3.2, 17.102], [4.48, 6.525, 17.693], [4.466, 4.703, 23.194], [6.908, 4.698, 23.244], [4.504, 2.956, 21.234], [5.217, 8.327, 17.025], [5.764, 6.449, 22.82], [2.091, 6.662, 18.611], [3.098, 4.701, 21.718], [7.372, 2.844, 18.719], [9.004, 6.574, 18.728], [5.511, 6.256, 19.366], [7.23, 2.95, 21.43], [11.016, 6.45, 22.815], [3.123, 8.14, 19.617], [4.589, 3.493, 14.62], [8.097, 0.886, 19.568], [9.606, -0.045, 17.073], [9.756, 2.948, 21.236], [10.593, 3.557, 19.274], [0.606, 1.442, 17.056], [8.346, 4.7, 21.719], [6.132, -0.281, 19.348], [9.758, 9.948, 21.236], [1.66, 4.7, 23.241], [2.052, 6.812, 16.74], [9.786, 9.832, 19.034], [1.659, 1.198, 23.247], [6.916, 8.201, 23.245], [7.233, 9.949, 21.428], [5.759, 2.95, 22.817], [4.402, 9.953, 18.066], [2.068, 0.047, 16.934], [7.234, 6.451, 21.433], [5.766, 9.948, 22.818], [1.983, 9.95, 21.431], [4.509, 9.946, 21.237], [9.484, 2.704, 17.924], [9.759, 6.451, 21.233], [0.707, 2.125, 15.239], [3.102, 8.201, 21.72], [3.095, 1.2, 21.72], [3.155, 1.245, 19.669], [3.137, 4.906, 19.565], [1.985, 6.451, 21.426], [8.544, 8.287, 19.672], [11.01, 2.948, 22.82], [0.662, 0.736, 19.172], [8.351, 8.2, 21.721], [1.666, 8.198, 23.243], [6.77, 7.745, 15.929], [0.781, 3.967, 10.531], [10.862, 5.506, 18.773], [4.6, 9.122, 12.065], [5.671, 4.76, 16.554], [1.751, 8.739, 14.895], [2.13, 4.392, 15.521], [6.059, 7.846, 13.823], [6.854, 9.851, 17.471], [8.078, 8.595, 12.447], [7.816, 9.981, 14.514], [6.472, 5.302, 14.494], [7.179, 6.173, 18.218], [1.549, 3.017, 18.036], [0.944, 1.525, 12.881], [4.672, 1.124, 15.658], [8.808, 3.319, 15.07]]}, "run_times": ["melt and quench of 2 cells with the learned potential PET-MAD, 64 runs (160 atoms): 1,966 to 6,242 s each on 4 vCPUs (AMD EPYC, Intel Xeon).", "r²SCAN relaxation, 128 runs (160 atoms): 118 to 1,112 s each on 16 vCPUs (AMD EPYC, Intel Xeon).", "HSE06 single point, 4 runs (160 atoms): 519 to 1,405 s each on 16 vCPUs (AMD EPYC, Intel Xeon)."]}